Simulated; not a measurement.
{"formula": "CaPbCu2F8", "space_group": "I-4", "property": "refractive index and optical absorption", "method": {"name": "r²SCAN by independent particles, moved to HSE06's gap, without excitons, local fields, phonons or spin–orbit coupling", "program": "dft", "known_error": "We have no test on magnets, and in our tests on 54 other crystals with direct gaps over 1.2 eV, it missed the refractive index measured below the gap by 3% on average."}, "notes": ["The onsets share the error of HSE06's gap. In our tests on 44 magnetic insulators of 3d metals, HSE06 missed the measured gap, mostly an edge of absorption, by 0.7 eV on average, and was usually too wide.", "Coordinates of k are in the reciprocal axes of the conventional cell.", "The remaining notes are on the crystal's structure and ground state.", "r²SCAN can choose the wrong magnetic order, or give one to a crystal that really has none."], "caution": "Some of these results are doubtful; see the notes after them.", "structure": {"cell": {"a": 5.586, "c": 10.548}, "sites": [["Ca", "2a", 0, 0, 0], ["Pb", "2c", 0, 0.5, 0.25], ["Cu", "2b", 0, 0, 0.5], ["Cu", "2d", 0, 0.5, 0.75], ["F", "8g", 0.1216, 0.2041, 0.8074], ["F", "8g", 0.1587, 0.7158, 0.4506]], "relaxed_in": "r²SCAN", "starting_structure": "a calculated one from the Alexandria database"}, "values": {"refractive_index_at_long_wavelengths": 1.59, "electronic_permittivity": 2.54, "refractive_index_at_589_nm": 1.61, "refractive_index_at_589_nm_by_polarisation": {"across c": 1.63, "along c": 1.57}, "birefringence_at_long_wavelengths": 0.052, "birefringence_at_589_nm": 0.058, "abbe_number": 46, "onset_of_direct_absorption_at_1_per_μm_eV": 4.21, "onset_above_band_gap_eV": 0.09, "onset_of_direct_absorption_at_10_per_μm_eV": 4.51, "direct_absorption_at_589_nm_per_μm": 0, "efficiency_of_an_ideal_solar_cell_0.5_μm_thick_by_direct_absorption_percent": 0.0}, "ground_state": {"method": "r²SCAN", "program": "dft", "energy_above_hull_meV_per_atom": 79, "magnetic_order": "ferrimagnetic", "kind_of_order_is_decided_in_this_method": false}, "notes_on_the_results": {"notes": ["Every transition is moved up by 2.48 eV, which makes the least direct gap 4.21 eV, as in HSE06. The band gap in HSE06 is 4.12 eV, and without a phonon or the flip of a spin nothing is absorbed between the two.", "The transition across r²SCAN's least direct gap, at a point near k = (0.55, 0, 0.02), is weak: its Kane energy 2|p|²/m is 0.05 eV, as a mean over polarisations (0.08 across c and 0.00 along c). No transition at that point up to 3.0 eV higher has a mean Kane energy of 1 eV.", "Some polarisation reaches 1 per μm at 4.21 eV, and at 4.42 eV all of them do, a spread of 0.21 eV. By axis, it is first reached at 4.21 eV across c and 4.42 eV along c.", "Up to 11 eV, the mean ε₂, smoothed by 0.1 eV, has 6 peaks, of which the lowest in energy and the most prominent are 0.48 at 4.5 eV, 2.8 at 8.3 eV, 2.2 at 9.4 eV and 2.4 at 10.8 eV.", "The shift exceeds the gap that it corrects, so the strength of the absorption near the edge is uncertain. Where that absorption is strong, the index is uncertain too, even at long wavelengths. In a magnet one shift for all transitions is crude, and those within an ion's own shell, which colour many such crystals, are missing. If p, d or f levels of Pb form a band edge, spin–orbit coupling mixes them, which can brighten a weak or forbidden transition, though not one that parity forbids, and can shrink the spread between polarisations.", "The remaining notes are on the crystal's structure and ground state.", "The magnetic order is undecided, since the lowest states are too close to rank with confidence. Its opposed Cu moments are equal, as in an antiferromagnet, and it counts as ferrimagnetic only because no symmetry relates their sites.", "The gap depends on the order: in r²SCAN and on the same k-points, another state, with a net moment of 2.0 μB per formula unit, has a gap that is 0.07 eV narrower.", "Without a U, the gap in r²SCAN of a compound with moments on an open d shell can be several times too narrow."]}, "run_times": {"this_property": ["HSE06 single point with band energies (12 atoms, 4×4×4 k-mesh, bands at 2 k-points, spin-polarised): 69 s on 16 vCPUs (Intel Xeon).", "r²SCAN single point with independent-particle optics (12 atoms, 256 k-points, 100 bands, k·p interpolation between the k-points, spin-polarised): 2.4 min on 4 vCPUs (Intel Xeon).", "r²SCAN single point with independent-particle optics (12 atoms, 256 k-points, 1 k-point for the optics, 23 empty bands, spin-polarised): 44 s on 16 vCPUs (Intel Xeon).", "Together these used 40 vCPU-minutes."]}}